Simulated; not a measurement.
{"formula": "Cr2Pd6Au", "space_group": "Fmmm", "property": "Mössbauer parameters", "of": {"nucleus": "197Au"}, "method": {"name": "r²SCAN", "program": "dft", "known_error": "Those of linear gold(I) were 11 to 38% too small, and those of square-planar gold(III) up to 1.9 mm/s off, most of all where the measured one is near zero. These runs use the DFT code's usual PAW data, as the ground state did."}, "notes": ["The hyperfine field rests on the calculated magnetic order, leaves out its orbital and dipolar parts, which can be as large, and isn't given as a value. It has hardly been tested at this nucleus, and may be several times off.", "Spin–orbit coupling is left out, which can move the gradients at and beside Au. In our tests it moved some heavy elements' by next to nothing, and Bi's in Bi₂Se₃ by over half.", "The gradients are those of the magnetic state, whose order, uneven filling of the orbitals or slight distortion can give a site a gradient or an asymmetry that the structure's symmetry forbids.", "The remaining notes are on the crystal's structure and ground state.", "r²SCAN puts the magnetic metals Cr, Fe and Co too low in energy beside many of their compounds, so one that has been made can seem unstable, most of all where that element is among its competing phases.", "r²SCAN can give a metal moments that are too large, or that the real one lacks, and can choose the wrong order."], "values": {"sites": {"Au": {"isomer_shift_mm_per_s": null, "quadrupole_splitting_mm_per_s": -0.94, "Vzz_1e21_V_per_m2": -8.81, "asymmetry": 0.11, "Vzz_axis": "along b", "contact_hyperfine_field_T": null}}}, "structure": {"cell": {"a": 3.971, "b": 11.453, "c": 11.895}, "sites": [["Cr", "8i", 0, 0, 0.3332], ["Pd", "8h", 0, 0.3333, 0], ["Pd", "16m", 0, 0.1624, 0.1694], ["Au", "4a", 0, 0, 0]], "relaxed_in": "r²SCAN", "starting_structure": "a calculated one from the Alexandria database"}, "ground_state": {"method": "r²SCAN", "program": "dft", "energy_above_hull_meV_per_atom": 19, "magnetic_order": "antiferromagnetic"}, "notes_on_the_results": {"notes": ["The parameters are for atoms at rest. Velocities are for the γ ray of 77.3 keV. The splitting has the sign of eQVzz, for the ground level's tabulated quadrupole moment Q of +547 mb (Stone, IAEA, INDC(NDS)-0833, 2021).", "At Au the isomer shift comes out as +2.45 mm/s.", "At Au the calculation gives a contact hyperfine field of size 83.3 T.", "By Löwdin's projections in the DFT code, Au's d orbitals hold 9.67 electrons, and dxy + dx²−y² − (dxz + dyz)/2 − dz² is 0.00, with z along the axis of Vzz. These counts move charge from anions to cations, so they compare only between sites with like neighbours, and to about 0.03 electron. A positive imbalance makes Vzz more positive, but uneven p orbitals, which aren't counted, often outweigh it.", "The isomer shift is against a source in Pt, from the density at the nucleus by a straight line that is fitted to the measured shifts of 12 sites. It misses those by nearly a fifth of their range, so the shift isn't given as a value."]}, "run_times": {"this_property": ["r²SCAN single point with electric field gradients (18 atoms, 704 k-points, spin-polarised): 3.2 min on 16 vCPUs (Intel Xeon).", "r²SCAN single point with electric field gradients on a coarser k-mesh as a check (18 atoms, 324 k-points, spin-polarised): 67 s on 16 vCPUs (Intel Xeon).", "r²SCAN single point (18 atoms, 324 k-points, spin-polarised): 49 s on 16 vCPUs (AMD EPYC).", "Together these used 83 vCPU-minutes."]}}